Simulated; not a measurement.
{"material": "CuZn(110) on Pd₂Si(10−11) (Fe₂P structure)", "family": "metal films on silicides and a germanide", "design": {"metal": "CuZn(110)", "substrate": "Pd2Si(10-11)"}, "interface": "CuZn(110) on Pd₂Si(10−11) (Fe₂P structure)", "metal_structure": "caesium chloride", "model": "A clean film on a clean face, at 0 K. It is strained to a common cell with at least six of its atoms to a layer, and never to a smaller one or a multiple of that, even where the two lattices match, so it usually meets the face at many different sites. The work of adhesion is the work to part them, or twice the metal's surface energy if that is less. The contact angle follows from it by the Young–Dupré equation.", "method": "r²SCAN+rVV10 with PAW at 450 eV, in the DFT code. The learned potential PET-MAD searched for the face's reconstruction and the film's placing, and DFT relaxed the lowest that it found, with the ceramic's lower half held and the film's outer layers rigid. There is no dipole correction. Each material's crystal and surface energy, and an insulator's band edges, were calculated once beforehand, and aren't among this design's timed runs.", "check_against_measurements": {"summary": "No measurement of wetting was found for these crystals, so the values are unchecked. On insulating oxides and halides, the same method's changes were 0.73 J/m² off, against 0.84 for predicting none.", "properties": {}}, "warnings": ["The film is perfectly ordered, and none of its elements is let gather at a face. Its contact angle is only formal."], "work_of_adhesion_J_per_m2": 2.71, "work_to_part_J_per_m2": 2.71, "work_to_part_before_sides_relax_J_per_m2": 3.28, "work_to_part_by_PET_MAD_J_per_m2": 2.24, "given_back_as_sides_relax_J_per_m2": {"film": 0.32, "ceramic": 0.24}, "contact_angle_degrees": 47, "metal_surface_energy_J_per_m2": 1.61, "ceramic_surface_energy_mean_of_both_faces_J_per_m2": 1.93, "first_layer_above_highest_ceramic_atom_angstrom": 1.64, "first_layer_to_nearest_ceramic_atom": {"Cu–Pd": {"least_angstrom": 2.5, "mean_angstrom": 2.63, "film_atoms": 7, "film_atoms_near_the_least": 7, "near_means_within_angstrom": 0.35}, "Cu–Si": {"least_angstrom": 2.38, "mean_angstrom": 2.6, "film_atoms": 7, "film_atoms_near_the_least": 6, "near_means_within_angstrom": 0.35}, "Zn–Pd": {"least_angstrom": 2.46, "mean_angstrom": 2.59, "film_atoms": 7, "film_atoms_near_the_least": 7, "near_means_within_angstrom": 0.35}, "Zn–Si": {"least_angstrom": 2.57, "mean_angstrom": 2.89, "film_atoms": 7, "film_atoms_near_the_least": 4, "near_means_within_angstrom": 0.35}}, "in_the_top_angstrom_of_a_cell_of_the_bare_face": "2 Pd and 2 Si", "area_angstrom2": 85.1, "film_principal_strains": [0.0499, -0.0304], "angle_as_laid_between_film_shortest_in_plane_bond_and_face_shortest_repeat_degrees": 22.2, "k_mesh": [4, 2, 1], "crystals": ["Pd₂Si is indexed in P-62m, with a = 6.460 Å, c = 3.479 Å, as DFT relaxed it. It started from the Crystallography Open Database's entry 9017376, which PET-MAD relaxed first.", "CuZn is indexed in Pm-3m, with a = 2.906 Å, as DFT relaxed it. It started from the Crystallography Open Database's entry 9008814, which PET-MAD relaxed first."], "structure_relaxed_by_PET_MAD": {"cell_angstrom": [[-7.337, 0.0, 0.0], [1.649, -11.601, 0.0], [0.0, 0.0, 27.003]], "elements": ["Pd", "Pd", "Pd", "Pd", "Pd", "Pd", "Si", "Si", "Pd", "Pd", "Si", "Si", "Si", "Si", "Pd", "Pd", "Pd", "Pd", "Pd", "Pd", "Pd", "Pd", "Pd", "Pd", "Si", "Si", "Pd", "Pd", "Si", "Si", "Si", "Si", "Pd", "Pd", "Pd", "Pd", "Pd", "Pd", "Pd", "Pd", "Pd", "Pd", "Si", "Si", "Pd", "Pd", "Si", "Si", "Si", "Si", "Pd", "Pd", "Pd", "Pd", "Zn", "Zn", "Zn", "Zn", "Zn", "Zn", "Zn", "Cu", "Cu", "Cu", "Cu", "Cu", "Cu", "Cu", "Zn", "Zn", "Zn", "Zn", "Zn", "Zn", "Zn", "Cu", "Cu", "Cu", "Cu", "Cu", "Cu", "Cu", "Zn", "Zn", "Zn", "Zn", "Zn", "Zn", "Zn", "Cu", "Cu", "Cu", "Cu", "Cu", "Cu", "Cu", "Zn", "Zn", "Zn", "Zn", "Zn", "Zn", "Zn", "Cu", "Cu", "Cu", "Cu", "Cu", "Cu", "Cu"], "positions_angstrom": [[-3.247, -0.358, 5.5], [-6.091, -6.158, 5.5], [-1.09, -4.524, 5.825], [-3.934, -10.324, 5.825], [-3.847, -4.386, 6.166], [0.646, -10.186, 6.166], [-2.537, -2.426, 6.376], [-5.381, -8.227, 6.376], [-5.015, -1.913, 6.878], [-0.522, -7.713, 6.878], [-6.132, -4.127, 6.707], [-1.638, -9.928, 6.707], [-6.928, -0.186, 7.255], [-2.434, -5.986, 7.255], [-0.384, -2.42, 7.457], [-3.228, -8.22, 7.457], [-2.121, -0.333, 8.05], [-4.965, -6.134, 8.05], [-0.341, -5.309, 8.306], [-3.185, -11.11, 8.306], [-2.681, -3.676, 8.591], [-5.525, -9.477, 8.591], [-5.462, -3.565, 9.062], [-0.968, -9.366, 9.062], [-4.123, -1.576, 9.264], [0.37, -7.376, 9.264], [-6.736, -1.134, 9.726], [-2.252, -6.931, 9.725], [-0.457, -3.318, 9.813], [-3.307, -9.101, 9.794], [-4.194, -5.262, 10.276], [0.348, -11.04, 10.234], [-2.107, -1.686, 10.658], [-5.004, -7.486, 10.671], [0.676, -5.222, 10.988], [-2.11, -11.03, 10.962], [-2.057, -4.578, 11.092], [-4.862, -10.366, 11.076], [-4.41, -3.144, 11.717], [0.014, -8.888, 11.656], [0.169, -2.574, 12.28], [-2.812, -8.453, 12.208], [-5.5, -0.92, 11.914], [-1.165, -6.692, 12.022], [-0.833, 0.218, 13.039], [-3.693, -5.763, 13.036], [-2.233, -2.978, 12.873], [-5.288, -8.985, 13.028], [-5.76, -4.41, 13.263], [-1.339, -10.183, 13.224], [-3.386, -1.032, 13.293], [1.032, -6.853, 13.274], [-0.871, -4.807, 13.549], [-3.727, -10.766, 13.522], [-5.992, -22.864, 15.383], [-5.655, -17.771, 15.537], [-8.193, -20.988, 15.386], [-5.124, -12.598, 14.947], [-8.185, -16.41, 15.403], [-2.775, -19.196, 15.056], [-2.695, -14.369, 15.078], [-3.562, -21.641, 15.423], [-3.305, -16.818, 15.374], [-5.684, -20.386, 14.862], [-2.777, -11.945, 15.592], [-5.163, -15.067, 15.298], [-7.584, -18.772, 14.401], [-7.414, -13.82, 15.096], [-4.842, -21.255, 17.398], [-4.436, -16.248, 17.449], [-6.967, -19.568, 17.196], [-2.445, -22.84, 17.437], [-6.671, -14.652, 17.341], [-1.982, -17.929, 17.321], [-8.859, -13.003, 17.341], [-6.418, -12.211, 17.3], [-4.362, -18.808, 17.301], [-7.3, -22.105, 17.445], [-4.108, -13.73, 17.207], [-6.933, -17.116, 17.507], [-2.264, -20.386, 17.361], [-9.297, -15.449, 17.371], [-5.879, -22.655, 19.448], [-5.537, -17.683, 19.448], [-8.211, -20.998, 19.448], [-5.196, -12.712, 19.448], [-7.869, -16.026, 19.448], [-3.205, -19.341, 19.448], [-2.864, -14.369, 19.448], [-3.376, -21.827, 19.448], [-3.035, -16.855, 19.448], [-5.708, -20.17, 19.448], [-2.693, -11.883, 19.448], [-5.367, -15.198, 19.448], [-8.04, -18.512, 19.448], [-7.698, -13.54, 19.448], [-4.542, -20.998, 21.503], [-4.201, -16.026, 21.503], [-6.874, -19.341, 21.503], [-2.21, -22.655, 21.503], [-6.533, -14.369, 21.503], [-1.869, -17.684, 21.503], [-8.865, -12.712, 21.503], [-6.362, -11.883, 21.503], [-4.371, -18.512, 21.503], [-7.044, -21.827, 21.503], [-4.03, -13.54, 21.503], [-6.703, -16.855, 21.503], [-2.039, -20.169, 21.503], [-9.035, -15.198, 21.503]]}, "structure_relaxed_by_DFT": {"cell_angstrom": [[-7.337, 0.0, 0.0], [1.649, -11.601, 0.0], [0.0, 0.0, 27.003]], "elements": ["Pd", "Pd", "Pd", "Pd", "Pd", "Pd", "Si", "Si", "Pd", "Pd", "Si", "Si", "Si", "Si", "Pd", "Pd", "Pd", "Pd", "Pd", "Pd", "Pd", "Pd", "Pd", "Pd", "Si", "Si", "Pd", "Pd", "Si", "Si", "Si", "Si", "Pd", "Pd", "Pd", "Pd", "Pd", "Pd", "Pd", "Pd", "Pd", "Pd", "Si", "Si", "Pd", "Pd", "Si", "Si", "Si", "Si", "Pd", "Pd", "Pd", "Pd", "Zn", "Zn", "Zn", "Zn", "Zn", "Zn", "Zn", "Cu", "Cu", "Cu", "Cu", "Cu", "Cu", "Cu", "Zn", "Zn", "Zn", "Zn", "Zn", "Zn", "Zn", "Cu", "Cu", "Cu", "Cu", "Cu", "Cu", "Cu", "Zn", "Zn", "Zn", "Zn", "Zn", "Zn", "Zn", "Cu", "Cu", "Cu", "Cu", "Cu", "Cu", "Cu", "Zn", "Zn", "Zn", "Zn", "Zn", "Zn", "Zn", "Cu", "Cu", "Cu", "Cu", "Cu", "Cu", "Cu"], "positions_angstrom": [[-3.247, -0.358, 5.5], [-6.091, -6.158, 5.5], [-1.09, -4.524, 5.825], [-3.934, -10.324, 5.825], [-3.847, -4.386, 6.166], [0.646, -10.186, 6.166], [-2.537, -2.426, 6.376], [-5.381, -8.227, 6.376], [-5.015, -1.913, 6.878], [-0.522, -7.713, 6.878], [-6.132, -4.127, 6.707], [-1.638, -9.928, 6.707], [-6.928, -0.186, 7.255], [-2.434, -5.986, 7.255], [-0.384, -2.42, 7.457], [-3.228, -8.22, 7.457], [-2.121, -0.333, 8.05], [-4.965, -6.134, 8.05], [-0.341, -5.309, 8.306], [-3.185, -11.11, 8.306], [-2.681, -3.676, 8.591], [-5.525, -9.477, 8.591], [-5.462, -3.565, 9.062], [-0.968, -9.366, 9.062], [-4.123, -1.576, 9.264], [0.37, -7.376, 9.264], [-6.734, -1.123, 9.73], [-2.242, -6.926, 9.738], [-0.466, -3.312, 9.775], [-3.317, -9.09, 9.771], [-4.166, -5.249, 10.253], [0.365, -11.025, 10.224], [-2.099, -1.666, 10.625], [-4.983, -7.466, 10.644], [0.685, -5.231, 10.974], [-2.102, -11.017, 10.966], [-2.029, -4.565, 11.091], [-4.844, -10.347, 11.083], [-4.37, -3.142, 11.694], [0.057, -8.895, 11.648], [0.192, -2.6, 12.202], [-2.788, -8.464, 12.195], [-5.482, -0.93, 11.897], [-1.148, -6.704, 12.027], [-0.825, 0.135, 12.984], [-3.671, -5.778, 13.012], [-2.185, -2.943, 12.847], [-5.294, -9.01, 13.053], [-5.741, -4.42, 13.217], [-1.302, -10.172, 13.21], [-3.371, -1.016, 13.277], [1.063, -6.849, 13.269], [-0.861, -4.811, 13.526], [-3.724, -10.776, 13.505], [-5.996, -22.848, 15.33], [-5.645, -17.75, 15.509], [-8.212, -21.004, 15.334], [-5.111, -12.586, 14.908], [-8.166, -16.375, 15.375], [-2.772, -19.192, 15.025], [-2.675, -14.364, 15.035], [-3.582, -21.628, 15.358], [-3.286, -16.806, 15.32], [-5.688, -20.338, 14.916], [-2.774, -11.952, 15.554], [-5.161, -15.053, 15.232], [-7.592, -18.764, 14.408], [-7.377, -13.77, 15.046], [-4.861, -21.276, 17.326], [-4.456, -16.262, 17.38], [-6.989, -19.558, 17.105], [-2.461, -22.833, 17.369], [-6.688, -14.668, 17.266], [-1.99, -17.926, 17.251], [-8.853, -13.01, 17.276], [-6.41, -12.229, 17.211], [-4.379, -18.835, 17.24], [-7.318, -22.11, 17.392], [-4.115, -13.728, 17.141], [-6.939, -17.121, 17.46], [-2.266, -20.381, 17.296], [-9.329, -15.454, 17.314], [-5.887, -22.655, 19.371], [-5.546, -17.683, 19.371], [-8.219, -20.997, 19.371], [-5.204, -12.711, 19.371], [-7.878, -16.026, 19.371], [-3.214, -19.34, 19.371], [-2.872, -14.368, 19.371], [-3.384, -21.826, 19.371], [-3.043, -16.854, 19.371], [-5.716, -20.169, 19.371], [-2.702, -11.882, 19.371], [-5.375, -15.197, 19.371], [-8.048, -18.512, 19.371], [-7.707, -13.54, 19.371], [-4.55, -20.998, 21.426], [-4.209, -16.026, 21.426], [-6.882, -19.34, 21.426], [-2.218, -22.655, 21.426], [-6.541, -14.368, 21.426], [-1.877, -17.683, 21.426], [-8.873, -12.711, 21.426], [-6.37, -11.882, 21.426], [-4.38, -18.512, 21.426], [-7.053, -21.826, 21.426], [-4.038, -13.54, 21.426], [-6.712, -16.854, 21.426], [-2.047, -20.169, 21.426], [-9.044, -15.197, 21.426]]}, "run_times": ["search of a film's placings with PET-MAD (110 atoms): 113 s on 16 vCPUs (AMD EPYC).", "r²SCAN+rVV10 relaxation of a slab, 5 runs (54 to 110 atoms): 53 to 808 s each on 16 vCPUs (AMD EPYC, Intel Xeon)."]}